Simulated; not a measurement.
{"formula": "TiNbO4(OH)", "space_group": "Pnma", "property": "refractive index and optical absorption", "method": {"name": "r²SCAN+rVV10 by independent particles, moved to HSE06's gap, without excitons, local fields, phonons or spin–orbit coupling", "program": "dft", "known_error": "In our tests on 54 crystals with direct gaps over 1.2 eV, it missed the refractive index measured below the gap by 3% on average, while Abbe numbers were about a quarter too high, and absorption near the edge was often only half the measured."}, "notes": ["Local fields would lower the index and the absorption most for light polarised perpendicular to its layers. In our tests on four layered semiconductors, that index less the one within the layers was 0.2 to 0.6 too high, so a large birefringence may be half the real one, and a small one many times too small or of the wrong sign.", "The onsets share the error of HSE06's gap. In our tests on 35 oxides of early transition metals to which it gave over 4 eV, HSE06's gap was always wider than the measured one, mostly an edge of absorption, by 1.0 eV on average.", "The remaining notes are on the crystal's structure and ground state.", "In a wide-gap oxide of Ti, V, Nb, Ta, Mo or W, the gap in r²SCAN+rVV10 is typically 0 to 15% below the measured edge of absorption, by our tests."], "values": {"refractive_index_at_long_wavelengths": 2.01, "electronic_permittivity": 4.04, "refractive_index_at_589_nm": 2.07, "refractive_index_at_589_nm_by_polarisation": {"along a": 2.07, "along b": 2.02, "along c": 2.11}, "birefringence_at_long_wavelengths": 0.089, "birefringence_at_589_nm": 0.086, "abbe_number": 26, "onset_of_direct_absorption_at_1_per_μm_eV": 4.86, "onset_above_band_gap_eV": 0.23, "onset_of_direct_absorption_at_10_per_μm_eV": 4.97, "direct_absorption_at_589_nm_per_μm": 0, "efficiency_of_an_ideal_solar_cell_0.5_μm_thick_by_direct_absorption_percent": 0.0}, "structure": {"cell": {"a": 6.524, "b": 3.763, "c": 16.637}, "sites": [["Ti", "4c", 0.1802, 0.25, 0.0352], ["Nb", "4c", 0.206, 0.25, 0.3781], ["O", "4c", 0.0251, 0.25, 0.1335], ["O", "4c", 0.166, 0.25, 0.2752], ["O", "4c", 0.2681, 0.25, 0.9147], ["O", "4c", 0.3599, 0.25, 0.508], ["O", "4c", 0.425, 0.25, 0.0794], ["H", "4c", 0.0891, 0.25, 0.189]], "relaxed_in": "r²SCAN+rVV10", "starting_structure": "a calculated one from the Materials Project"}, "ground_state": {"method": "r²SCAN+rVV10", "program": "dft", "energy_above_hull_meV_per_atom": 47, "magnetic_order": "none"}, "notes_on_the_results": {"notes": ["Every transition is moved up by 1.16 eV, which makes the least direct gap 4.82 eV, as in HSE06. The band gap in HSE06 is 4.64 eV, and without phonons nothing is absorbed between the two.", "The transition across r²SCAN+rVV10's least direct gap, at Γ, is forbidden or nearly so: its Kane energy 2|p|²/m is under 0.01 eV. The first transition at that point whose mean Kane energy is 1 eV or more lies 0.17 eV higher.", "The polarisations' onsets lie close together: their spread, from where one reaches 1 per μm to where all do, is 0.03 eV.", "Up to 12 eV, the mean ε₂, smoothed by 0.1 eV, has peaks of 8.1 at 5.9 eV and 5.4 at 7.8 eV."]}, "run_times": {"this_property": ["HSE06 single point with band energies (32 atoms, 18 k-points, bands at 9 k-points): 68 s on 16 vCPUs (Intel Xeon).", "r²SCAN+rVV10 single point with independent-particle optics (32 atoms, 48 k-points, 24-point k-mesh for the optics, 243 bands, k·p interpolation between the k-points): 54 s on 16 vCPUs (Intel Xeon).", "r²SCAN+rVV10 single point with independent-particle optics (32 atoms, 48 k-points, 1 k-point for the optics, 94 empty bands): 26 s on 16 vCPUs (Intel Xeon).", "Together these used 39 vCPU-minutes."]}}